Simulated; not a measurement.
{"formula": "Zr2N2Se", "space_group": "P6_3/mmc", "property": "orbital make-up of the electronic states", "method": {"name": "r²SCAN, with Löwdin's projections of the states", "program": "our DFT code", "known_error": "In our tests on 61 crystals, our DFT code and VASP agreed within 0.05 eV on a centre and 1 point on a share nine times in ten, but another choice of orbitals often changes a share by 10 to 60% of itself, and typically moves a centre by 0.1 eV, or by 0.3 for an early metal's d and 0.7 for a metal's p."}, "notes": ["Our DFT code projects the states on free atoms' orbitals, made orthogonal by Löwdin's method, and our own script averages over energy, so counts and shares are approximate.", "A shell's centre is the mean energy of the middle 80% of its filled states, over all its element's atoms, and its marks are the means around their 10% and 90% points. Its count includes its share of the bonds, so a formally empty shell has one too.", "What a shell has below the lowest energy that is counted, as in the 2s bands of N, O and F, is left out, so its count can be short.", "Energies are from the valence-band top, and states are counted down to −12 eV. A shell may have gaps between its marks, so its centre is a mean and needn't be a level. Weight in a distant band can pull a mark far out, and the centre too.", "The shares of the highest filled and the lowest empty state are means over any states that are degenerate with them. Those within 0.3 eV can differ, since a flatter band nearby can outweigh that state.", "The rest of the states lies in shells that aren't named, such as most elements' outer s, or in no orbital, as between the atoms. Most metals' empty p shells aren't projected on, so their neighbours' counts and shares take in part of that weight.", "These states are calculated without spin–orbit coupling, which would split Se 4p."], "caution": "The crystal's structure or ground state is in some doubt; see the notes after the results.", "structure": {"cell": {"a": 3.653, "c": 13.259}, "sites": [["Zr", "4f", "1/3", "2/3", 0.0982], ["N", "4f", "1/3", "2/3", 0.5658], ["Se", "2b", 0, 0, 0.25]], "relaxed_in": "r²SCAN", "starting_structure": "a calculated one from the Materials Project"}, "values": {"filled_shells": {"Zr 4d": {"electrons_per_atom": 2.1, "centre_eV": -3.73, "lower_mark_eV": -5.1, "upper_mark_eV": -1.7}, "N 2p": {"electrons_per_atom": 4.1, "centre_eV": -3.36, "lower_mark_eV": -5.0, "upper_mark_eV": -1.4}, "Se 4p": {"electrons_per_atom": 4.7, "centre_eV": -2.79, "lower_mark_eV": -4.9, "upper_mark_eV": -1.0}}, "shares_within_0.3_eV_of_the_valence_band_top_percent": {"N 2p": 48, "Se 4p": 44, "Zr 4d": 6, "the rest": 3}, "shares_within_0.3_eV_of_the_conduction_band_bottom_percent": {"Zr 4d": 89, "N 2p": 6, "the rest": 4}, "shares_of_the_highest_filled_state_percent": {"N 2p": 69, "Se 4p": 26, "Zr 4d": 3, "the rest": 3}, "shares_of_the_lowest_empty_state_percent": {"Zr 4d": 91, "N 2p": 4, "the rest": 5}}, "ground_state": {"method": "r²SCAN", "program": "our DFT code", "energy_above_hull_meV_per_atom": 0, "magnetic_order": "none"}, "notes_on_the_results": {"notes": ["The remaining notes are on the crystal's structure and ground state.", "Learned potentials relaxed some other structures of this formula and put them higher, and DFT didn't calculate them, so one may still be lower.", "At its size, the gap in r²SCAN is typically 20 to 40% too narrow, by our tests, and can be under half the real one."]}, "run_times": {"this_property": ["Our DFT code, r²SCAN single point with density of states (10 atoms, 243 k-points, 1,620-point k-mesh for the density of states): 6 s on 16 vCPUs (AMD EPYC)."]}}